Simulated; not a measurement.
{"formula": "FeRh6Al", "space_group": "C2/m", "property": "electric field gradients and quadrupole couplings", "method": {"name": "r²SCAN", "program": "dft", "known_error": "In our tests on 74 crystals, none a known magnet or with a U, 83 quadrupole couplings lay typically 10% from the measured ones, but small ones can be far off, and in four salts with nearly degenerate d orbitals Fe's Mössbauer splittings were mostly 1.6 to 3 times too large."}, "notes": ["The gradients are for atoms at rest. Vzz is the tensor's principal value of largest size. A coupling is the size of eQVzz/h, for the isotope's tabulated quadrupole moment Q (Stone, IAEA, INDC(NDS)-0833, 2021). A site's number counts its element's sites in the structure's order.", "The gradients are those of the magnetic state, whose order, uneven filling of the orbitals or slight distortion can give a site a gradient or an asymmetry that the structure's symmetry forbids. Where it makes a site's atoms differ, the largest is given. An NQR line leaves out the hyperfine field of that order, which would split it.", "The remaining notes are on the crystal's structure and ground state.", "r²SCAN puts the magnetic metals Cr, Fe and Co too low in energy beside many of their compounds, so one that has been made can seem unstable, most of all where that element is among its competing phases.", "r²SCAN can give a metal moments that are too large, or that the real one lacks, and can choose the wrong order."], "caution": "Some of these results are doubtful; see the notes after them.", "values": {"sites": {"Fe": {"Vzz_1e21_V_per_m2": -0.58, "asymmetry": 0.59}, "Rh1": {"Vzz_1e21_V_per_m2": 1.45, "asymmetry": 0.56}, "Rh2": {"Vzz_1e21_V_per_m2": 2.25, "asymmetry": 0.08}, "Rh3": {"Vzz_1e21_V_per_m2": -0.91, "asymmetry": 0.07}, "Al": {"Vzz_1e21_V_per_m2": -0.26, "asymmetry": 0.52, "Vzz_axis": "at 35° to its shortest bond (to Rh)", "isotope": "27Al", "quadrupole_coupling_size_MHz": 0.927, "highest_NQR_line_MHz": 0.265}}}, "structure": {"cell": {"a": 8.404, "b": 3.809, "c": 7.61, "beta": 116.99}, "sites": [["Fe", "2a", 0, 0, 0], ["Rh", "4i", 0.2488, 0, 0.8749], ["Rh", "4i", 0.2504, 0, 0.3744], ["Rh", "4i", 0.4991, 0, 0.7526], ["Al", "2c", 0, 0, 0.5]], "relaxed_in": "r²SCAN", "starting_structure": "a calculated one from the Alexandria database"}, "ground_state": {"method": "r²SCAN", "program": "dft", "energy_above_hull_meV_per_atom": 60, "magnetic_order": "antiferromagnetic"}, "notes_on_the_results": {"notes": ["By Löwdin's projections, Al's p orbital along the axis of Vzz holds 0.78 electrons, and the two across it 0.77 each on average. These counts move charge from anions to cations, so they compare only between sites with like neighbours, and to about 0.03 electron. In our tests an imbalance of under 0.2 electron followed the gradient poorly.", "At Fe, Rh1, Rh2 and Rh3, a coarser mesh of k-points may change the gradient by up to a quarter, or by 0.04 × 10²¹ V/m² where it is small."]}, "run_times": {"this_property": ["r²SCAN single point with electric field gradients, 2 runs (16 atoms, spin-polarised): 41 s (432 k-points) and 82 s (960 k-points) on 16 vCPUs (AMD EPYC).", "r²SCAN single point (16 atoms, 432 k-points, spin-polarised): 68 s on 16 vCPUs (AMD EPYC).", "Together these used 51 vCPU-minutes."]}}